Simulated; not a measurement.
{"formula": "Ni(CH3O2N2)2·2H2O", "space_group": "C2/c", "property": "magnetic ground state among collinear orders", "method": {"name": "r²SCAN+U+rVV10 (U = 2.4 eV on Ni)", "program": "dft", "known_error": "On oxides and halides with a U in our tests, it told rightly whether a magnet has a net moment or is an antiferromagnet in 158 of 184, missed measured ordered moments by 0.3 μB on average, and gave an order to 10 of 11 that really have none. Its competing phases and elements may have used any of our builds. Put on one zero, their energies agreed within 0.13 meV per atom in nine of ten, but about one magnetic run in fifty ended in another state."}, "notes": ["The moments are spins alone, and a site's is that within a sphere whose radius is about 0.4 of its atom's shortest bond.", "A label such as O3 counts that element's sites, in the structure's order.", "In our tests on oxides of divalent Mn or Ni, the gap in r²SCAN with a U was mostly too narrow, by up to 1.8 eV."], "caution": "Some of these results are doubtful; see the notes after them.", "values": {"magnetic_order": "antiferromagnetic", "kind_of_order_is_decided_in_this_method": false, "net_moment_μB_per_formula_unit": 0.0, "site_moments_μB": {"Ni": [1.7, -1.7], "O3": [0.03, -0.03]}, "list_of_orders": [{"order": "the ground state's order (spins opposed in all of the Ni–Ni pairs at 5.14 Å, none at 6.72 Å and all at 7.14 Å)", "energy_meV_per_magnetic_atom": -0.3}, {"order": "spins opposed in all of the Ni–Ni pairs at 5.14 Å, 2/3 at 6.72 Å and half at 7.14 Å", "energy_meV_per_magnetic_atom": -0.3}, {"order": "spins opposed in all of the Ni–Ni pairs at 5.14 Å, 2/3 at 6.72 Å and none at 7.14 Å", "energy_meV_per_magnetic_atom": -0.2}, {"order": "spins opposed in half of the Ni–Ni pairs at 5.14 Å, 2/3 at 6.72 Å and half at 7.14 Å", "energy_meV_per_magnetic_atom": -0.2}, {"order": "parallel spins", "energy_meV_per_magnetic_atom": 0}]}, "structure": {"cell": {"a": 11.631, "b": 6.724, "c": 10.286, "beta": 110.17}, "sites": [["Ni", "4a", 0, 0, 0], ["C", "8f", 0.2486, 0.0248, 0.0347], ["O", "8f", 0.053, 0.2651, 0.6112], ["O", "8f", 0.146, 0.4895, 0.975], ["O", "8f", 0.1494, 0.026, 0.4407], ["N", "8f", 0.1286, 0.1493, 0.1647], ["N", "8f", 0.2438, 0.0966, 0.157], ["H", "8f", 0.023, 0.3417, 0.9024], ["H", "8f", 0.0962, 0.3451, 0.5608], ["H", "8f", 0.1199, 0.3002, 0.1564], ["H", "8f", 0.1292, 0.1069, 0.2609], ["H", "8f", 0.1806, 0.3339, 0.7769]], "relaxed_in": "r²SCAN+U+rVV10 (U = 2.4 eV on Ni)", "starting_structure": "a calculated one from the Materials Project"}, "ground_state": {"method": "r²SCAN+U+rVV10", "program": "dft", "energy_above_hull_meV_per_atom": 93}, "notes_on_the_results": {"notes": ["By their coarse meshes of k-points, the list's energies can be several meV off.", "The lowest orders that were compared lie within 1 meV per magnetic atom of each other, so in this method the crystal would order only below about 10 K, if at all, unless other pairs of spins couple more strongly.", "The magnetic order is undecided, since the lowest states are too close to rank with confidence. One of them has a net moment of 2.0 μB per formula unit, and the values are for another. Spins are opposed in all of the Ni–Ni pairs at 5.14 Å and in none at 6.72 Å. The spins form alternating (001) layers, 4.8 Å apart.", "This is the lowest state found from nine collinear starts. The list's distances and energies, per Ni, are from rougher runs with fewer k-points, on the structure relaxed from parallel spins. With the full k-points, and relaxed only where that promised a gain, this state lies 0.3 meV per Ni below parallel spins. Relaxing this order promised next to no gain, so its structure is the one to which the parallel start relaxed. The gap depends on the order: in r²SCAN+U+rVV10 and on the same k-points, another state, with a net moment of 2.0 μB per formula unit, has a gap that is 0.14 eV narrower. The list leaves out further states, from −0.2 up."]}}